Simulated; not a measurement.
{"formula": "In2Se3", "space_group": "P-3m1", "property": "surface energy and band edges", "of": {"face": "(1 0 -1 0)", "termination": "Se (out of InSe), with In (out of InSe) at 1.14 Å and Se at 2.28 Å beneath it as cut"}, "method": {"name": "r²SCAN+rVV10 on a slab, with HSE06 for the band edges that are marked so", "program": "dft", "known_error": "In our tests on ten faces, ionisation energies were on average 0.4 eV off in HSE06 and 0.8 in r²SCAN, and up to 1.1 and 1.7 too low (MgO), and seven faces' affinities 0.3 and 0.4 eV off on average, and up to 0.9 and 1.2; the surface energy is untested."}, "notes": ["Layers, chains or molecules can stay where the learned potential left them, with forces under the limit, so the outer atoms' moves are unsure.", "The cut isn't flat, but goes round some atoms.", "The cut breaks 10.6 In–Se (2.64 to 2.94 Å) bonds per nm², for the two new faces together.", "The slab is bare and stoichiometric. A learned potential (PET-OMat) chose its cut and starting positions, from which r²SCAN+rVV10 relaxed it, with its middle held. A reconstruction may have been missed.", "The remaining notes are on the crystal's structure and ground state.", "A real form can lie above another if it is made at high pressure or temperature. DFT can also misrank two forms, as r²SCAN puts rutile above anatase, and hcp Co above bcc."], "caution": "Some of these results are doubtful; see the notes after them.", "values": {"surface_energy_J_per_m2": null, "ionisation_energy_eV": 6.16, "electron_affinity_eV": 5.88, "ionisation_energy_hse06_eV": 6.43, "electron_affinity_hse06_eV": 5.82, "gap_at_face_eV": 0.28, "tensile_surface_stress_averaged_over_directions_N_per_m": 0.1, "outer_atoms_move_out_from_slab_middle_A": {"Se": 0.56}}, "measured": ["Measured on In2Se3 (α): electron affinity 3.6 eV (nanostructure, 57 nm thick nanosheet)."], "structure": {"cell": {"a": 3.955, "c": 9.548}, "sites": [["In", "2d", "1/3", "2/3", 0.1947], ["Se", "1a", 0, 0, 0], ["Se", "2d", "1/3", "2/3", 0.6661]], "relaxed_in": "r²SCAN+rVV10", "starting_structure": "a calculated one from the Materials Project", "slab": {"atoms": 35, "thickness_A": 24.0, "surface_cell": {"a": 3.96, "b": 9.55, "gamma": 90.0}}}, "ground_state": {"method": "r²SCAN+rVV10", "program": "dft", "energy_above_hull_meV_per_atom": 20, "magnetic_order": "none"}, "notes_on_the_results": {"notes": ["Relaxed in a learned potential, the crystal would itself distort in this face's cell. That may have lowered the surface energy by up to 0.07 J/m², so it isn't given as a value. The slab's free planes may have distorted too, so its other values are less sure.", "The surface energy isn't converged with thickness: a thinner slab gives 0.55 J/m².", "The surface stress isn't converged with thickness: a thinner slab gives 0.3 N/m.", "Another cut of this face, which the learned potential puts about as low or lower, wasn't calculated to the end or failed a check.", "The remaining notes are on the crystal's structure and ground state.", "The crystal lies 20 meV per atom above another structure of this formula, one built by analogy with a form of In₂S₃, in space group I4_1/amd.", "In r²SCAN+rVV10, a gap as narrow as this crystal's is often half the real one, or less."]}, "run_times": {"this_property": ["The learned potential PET-OMat, first guess at the structure, which DFT may not use (5 atoms): 9 s on 4 vCPUs (AMD EPYC).", "The learned potential PET-OMat, screening and relaxations of candidate slabs, 4 runs (at most 128 atoms): from 59 s (1 face) to 2.1 min (13 faces) on 16 vCPUs, summing to 5.4 min.", "r²SCAN+rVV10 relaxation in a fixed cell, 12 runs (cell with vacuum): from 1.8 min (25 atoms, 18 k-points, 4 steps) to 78 min (70 atoms, 9 k-points, 19 steps) on 16 vCPUs (AMD EPYC), summing to 3.4 h.", "r²SCAN+rVV10 single point, 14 runs (cell with vacuum): from 32 s (25 atoms, 24 k-points) to 4.0 min (70 atoms, 12 k-points) on 16 vCPUs, summing to 21 min.", "r²SCAN+rVV10 single point, 4 runs: from 15 s (5 atoms, 312 k-points) to 24 s (10 atoms, 120 k-points) on 4 vCPUs (AMD EPYC), summing to 72 s.", "r²SCAN+rVV10 single point with band energies, 6 runs (cell with vacuum): from 54 s (35 atoms, 24 k-points, bands at 21 k-points) to 9.3 min (70 atoms, 12 k-points, bands at 17 k-points) on 16 vCPUs (AMD EPYC), summing to 20 min.", "r²SCAN+rVV10 single point with band energies (5 atoms, 144 k-points, bands at 1 k-point): 5 s on 4 vCPUs (AMD EPYC).", "HSE06 single point with band energies (5 atoms, 144 k-points, bands at 1 k-point): 25 s on 16 vCPUs (AMD EPYC).", "HSE06 single point, 2 runs (10 k-points, cell with vacuum): 8.0 min (25 atoms) and 26 min (30 atoms) on 16 vCPUs (AMD EPYC).", "Together these used 76 vCPU-hours.", "These runs were for 6 cuts of its faces together."]}}